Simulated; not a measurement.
{"formula": "PbB4O7", "space_group": "Pmn2_1", "property": "infrared spectrum", "method": {"name": "r²SCAN, from the harmonic vibrations at Γ and the Born charges", "program": "dft", "known_error": "In our tests of r²SCAN on 200 measured infrared and Raman lines of 41 crystals, half of the frequencies were within 1.6% and nine in ten within 7%, soft ones worst, but no intensity was compared with a measurement."}, "notes": ["By symmetry, the optical modes are 17A2, seen in Raman spectra alone; and 18A1 + 16B1 + 18B2, seen in both Raman and infrared spectra.", "Only a few kinds of bond are examined in naming a mode's motion, so it may also stretch others.", "The lines are at their harmonic, transverse frequencies. Stability away from Γ wasn't calculated. Intensities are areas, averaged over directions and for a mole of the formula as it's written. A relative one has the largest as 100, and is null where symmetry forbids the line. Brackets give the direction of the field that is absorbed. Only the main shares of the kinetic energy are given.", "r²SCAN can greatly overstate the polar distortion of a salt of Pb or Bi, and the frequencies and the static permittivity may then be well off.", "The values leave out spin–orbit coupling.", "The remaining notes are on the crystal's structure and ground state.", "The gap in r²SCAN is typically 20 to 30% too narrow, by our tests.", "With spin–orbit coupling a gap in r²SCAN is usually too narrow, so it needn't be nearer the real one than the gap without."], "values": {"infrared_active_lines": 52, "strongest_line_cm-1": 719, "its_intensity_km_per_mol": 1734, "total_intensity_km_per_mol": 13191, "highest_polar_longitudinal_frequency_cm-1": 1333, "lines": [{"frequency_cm-1": 49, "symmetry": "A1 (∥ c)", "relative_intensity": 0, "raman_active": true, "kinetic_energy": "Pb 99%"}, {"frequency_cm-1": 64, "symmetry": "B2 (∥ b)", "relative_intensity": 0, "raman_active": true, "kinetic_energy": "Pb 97%"}, {"frequency_cm-1": 79, "symmetry": "B2 (∥ b)", "relative_intensity": 10, "raman_active": true, "kinetic_energy": "Pb 45%, O 41%"}, {"frequency_cm-1": 104, "symmetry": "A1 (∥ c)", "relative_intensity": 9, "raman_active": true, "kinetic_energy": "Pb 43%, O 43%"}, {"frequency_cm-1": 106, "symmetry": "A2", "relative_intensity": null, "raman_active": true, "kinetic_energy": "Pb 97%"}, {"frequency_cm-1": 122, "symmetry": "B1 (∥ a)", "relative_intensity": 10, "raman_active": true, "kinetic_energy": "O 44%, Pb 42%"}, {"frequency_cm-1": 164, "symmetry": "B1 (∥ a)", "relative_intensity": 0, "raman_active": true, "kinetic_energy": "O 74%, B 26%"}, {"frequency_cm-1": 176, "symmetry": "A2", "relative_intensity": null, "raman_active": true, "kinetic_energy": "O 72%, B 26%"}, {"frequency_cm-1": 245, "symmetry": "B2 (∥ b)", "relative_intensity": 0, "raman_active": true, "kinetic_energy": "O 97%"}, {"frequency_cm-1": 247, "symmetry": "A1 (∥ c)", "relative_intensity": 0, "raman_active": true, "kinetic_energy": "O 93%"}, {"frequency_cm-1": 262, "symmetry": "A2", "relative_intensity": null, "raman_active": true, "kinetic_energy": "O 90%"}, {"frequency_cm-1": 273, "symmetry": "B1 (∥ a)", "relative_intensity": 0, "raman_active": true, "kinetic_energy": "O 97%"}, {"frequency_cm-1": 281, "symmetry": "B2 (∥ b)", "relative_intensity": 0, "raman_active": true, "kinetic_energy": "O 76%, B 23%"}, {"frequency_cm-1": 292, "symmetry": "B2 (∥ b)", "relative_intensity": 0, "raman_active": true, "kinetic_energy": "O 83%, B 16%"}, {"frequency_cm-1": 293, "symmetry": "A1 (∥ c)", "relative_intensity": 0, "raman_active": true, "kinetic_energy": "O 85%, B 15%"}, {"frequency_cm-1": 325, "symmetry": "A2", "relative_intensity": null, "raman_active": true, "kinetic_energy": "O 91%"}, {"frequency_cm-1": 351, "symmetry": "A1 (∥ c)", "relative_intensity": 2, "raman_active": true, "kinetic_energy": "O 92%"}, {"frequency_cm-1": 412, "symmetry": "A2", "relative_intensity": null, "raman_active": true, "kinetic_energy": "O 92%"}, {"frequency_cm-1": 423, "symmetry": "A1 (∥ c)", "relative_intensity": 0, "raman_active": true, "kinetic_energy": "O 97%"}, {"frequency_cm-1": 432, "symmetry": "B2 (∥ b)", "relative_intensity": 0, "raman_active": true, "kinetic_energy": "O 91%"}, {"frequency_cm-1": 433, "symmetry": "B1 (∥ a)", "relative_intensity": 1, "raman_active": true, "kinetic_energy": "O 80%, B 20%"}, {"frequency_cm-1": 486, "symmetry": "A1 (∥ c)", "relative_intensity": 0, "raman_active": true, "kinetic_energy": "O 86%"}, {"frequency_cm-1": 487, "symmetry": "A2", "relative_intensity": null, "raman_active": true, "kinetic_energy": "O 59%, B 41%"}, {"frequency_cm-1": 504, "symmetry": "B1 (∥ a)", "relative_intensity": 0, "raman_active": true, "kinetic_energy": "O 95%"}, {"frequency_cm-1": 507, "symmetry": "B2 (∥ b)", "relative_intensity": 1, "raman_active": true, "kinetic_energy": "O 94%"}, {"frequency_cm-1": 525, "symmetry": "A2", "relative_intensity": null, "raman_active": true, "kinetic_energy": "O 69%, B 31%"}, {"frequency_cm-1": 544, "symmetry": "B2 (∥ b)", "relative_intensity": 5, "raman_active": true, "kinetic_energy": "O 93%"}, {"frequency_cm-1": 564, "symmetry": "A1 (∥ c)", "relative_intensity": 0, "raman_active": true, "kinetic_energy": "O 77%, B 23%"}, {"frequency_cm-1": 603, "symmetry": "B1 (∥ a)", "relative_intensity": 0, "raman_active": true, "kinetic_energy": "O 89%"}, {"frequency_cm-1": 606, "symmetry": "A2", "relative_intensity": null, "raman_active": true, "kinetic_energy": "O 67%, B 33%"}, {"frequency_cm-1": 611, "symmetry": "B2 (∥ b)", "relative_intensity": 6, "raman_active": true, "kinetic_energy": "O 88%"}, {"frequency_cm-1": 622, "symmetry": "A1 (∥ c)", "relative_intensity": 0, "raman_active": true, "kinetic_energy": "O 71%, B 29%"}, {"frequency_cm-1": 622, "symmetry": "B1 (∥ a)", "relative_intensity": 15, "raman_active": true, "kinetic_energy": "B 70%, O 30%", "motion": "stretches B–O"}, {"frequency_cm-1": 626, "symmetry": "A1 (∥ c)", "relative_intensity": 23, "raman_active": true, "kinetic_energy": "O 56%, B 44%"}, {"frequency_cm-1": 627, "symmetry": "A2", "relative_intensity": null, "raman_active": true, "kinetic_energy": "B 71%, O 29%", "motion": "stretches B–O"}, {"frequency_cm-1": 649, "symmetry": "B1 (∥ a)", "relative_intensity": 11, "raman_active": true, "kinetic_energy": "O 65%, B 35%"}, {"frequency_cm-1": 695, "symmetry": "A1 (∥ c)", "relative_intensity": 1, "raman_active": true, "kinetic_energy": "B 50%, O 50%"}, {"frequency_cm-1": 704, "symmetry": "B2 (∥ b)", "relative_intensity": 29, "raman_active": true, "kinetic_energy": "B 56%, O 44%", "motion": "stretches B–O"}, {"frequency_cm-1": 708, "symmetry": "A2", "relative_intensity": null, "raman_active": true, "kinetic_energy": "O 60%, B 40%", "motion": "stretches B–O"}, {"frequency_cm-1": 719, "symmetry": "A1 (∥ c)", "relative_intensity": 100, "raman_active": true, "kinetic_energy": "O 56%, B 44%", "motion": "stretches B–O"}, {"frequency_cm-1": 735, "symmetry": "A2", "relative_intensity": null, "raman_active": true, "kinetic_energy": "O 78%, B 22%"}, {"frequency_cm-1": 773, "symmetry": "B1 (∥ a)", "relative_intensity": 17, "raman_active": true, "kinetic_energy": "O 71%, B 29%", "motion": "stretches B–O"}, {"frequency_cm-1": 784, "symmetry": "B2 (∥ b)", "relative_intensity": 79, "raman_active": true, "kinetic_energy": "B 52%, O 48%", "motion": "stretches B–O"}, {"frequency_cm-1": 786, "symmetry": "B1 (∥ a)", "relative_intensity": 2, "raman_active": true, "kinetic_energy": "O 68%, B 32%", "motion": "stretches B–O"}, {"frequency_cm-1": 795, "symmetry": "A2", "relative_intensity": null, "raman_active": true, "kinetic_energy": "O 85%"}, {"frequency_cm-1": 800, "symmetry": "B2 (∥ b)", "relative_intensity": 0, "raman_active": true, "kinetic_energy": "O 96%"}, {"frequency_cm-1": 806, "symmetry": "A1 (∥ c)", "relative_intensity": 6, "raman_active": true, "kinetic_energy": "O 89%"}, {"frequency_cm-1": 871, "symmetry": "A1 (∥ c)", "relative_intensity": 1, "raman_active": true, "kinetic_energy": "O 51%, B 49%", "motion": "stretches B–O"}, {"frequency_cm-1": 876, "symmetry": "B1 (∥ a)", "relative_intensity": 43, "raman_active": true, "kinetic_energy": "O 66%, B 34%", "motion": "stretches B–O"}, {"frequency_cm-1": 880, "symmetry": "B2 (∥ b)", "relative_intensity": 22, "raman_active": true, "kinetic_energy": "O 68%, B 32%", "motion": "stretches B–O"}, {"frequency_cm-1": 914, "symmetry": "B1 (∥ a)", "relative_intensity": 1, "raman_active": true, "kinetic_energy": "B 81%, O 19%", "motion": "stretches B–O"}, {"frequency_cm-1": 927, "symmetry": "A2", "relative_intensity": null, "raman_active": true, "kinetic_energy": "B 66%, O 34%", "motion": "stretches B–O"}, {"frequency_cm-1": 937, "symmetry": "B2 (∥ b)", "relative_intensity": 29, "raman_active": true, "kinetic_energy": "B 83%, O 17%", "motion": "stretches B–O"}, {"frequency_cm-1": 950, "symmetry": "B2 (∥ b)", "relative_intensity": 0, "raman_active": true, "kinetic_energy": "B 65%, O 35%", "motion": "stretches B–O"}, {"frequency_cm-1": 964, "symmetry": "B1 (∥ a)", "relative_intensity": 42, "raman_active": true, "kinetic_energy": "B 51%, O 49%", "motion": "stretches B–O"}, {"frequency_cm-1": 989, "symmetry": "B1 (∥ a)", "relative_intensity": 57, "raman_active": true, "kinetic_energy": "B 59%, O 41%", "motion": "stretches B–O"}, {"frequency_cm-1": 1004, "symmetry": "A1 (∥ c)", "relative_intensity": 65, "raman_active": true, "kinetic_energy": "B 63%, O 37%", "motion": "stretches B–O"}, {"frequency_cm-1": 1007, "symmetry": "A2", "relative_intensity": null, "raman_active": true, "kinetic_energy": "B 62%, O 38%", "motion": "stretches B–O"}, {"frequency_cm-1": 1013, "symmetry": "A1 (∥ c)", "relative_intensity": 2, "raman_active": true, "kinetic_energy": "B 91%", "motion": "stretches B–O"}, {"frequency_cm-1": 1032, "symmetry": "B2 (∥ b)", "relative_intensity": 30, "raman_active": true, "kinetic_energy": "B 76%, O 24%", "motion": "stretches B–O"}, {"frequency_cm-1": 1044, "symmetry": "A2", "relative_intensity": null, "raman_active": true, "kinetic_energy": "O 60%, B 40%", "motion": "stretches B–O"}, {"frequency_cm-1": 1075, "symmetry": "B1 (∥ a)", "relative_intensity": 3, "raman_active": true, "kinetic_energy": "B 56%, O 44%", "motion": "stretches B–O"}, {"frequency_cm-1": 1075, "symmetry": "B2 (∥ b)", "relative_intensity": 28, "raman_active": true, "kinetic_energy": "B 63%, O 37%", "motion": "stretches B–O"}, {"frequency_cm-1": 1083, "symmetry": "A2", "relative_intensity": null, "raman_active": true, "kinetic_energy": "B 75%, O 25%", "motion": "stretches B–O"}, {"frequency_cm-1": 1090, "symmetry": "A1 (∥ c)", "relative_intensity": 4, "raman_active": true, "kinetic_energy": "B 76%, O 24%", "motion": "stretches B–O"}, {"frequency_cm-1": 1130, "symmetry": "A2", "relative_intensity": null, "raman_active": true, "kinetic_energy": "B 50%, O 49%", "motion": "stretches B–O"}, {"frequency_cm-1": 1146, "symmetry": "A1 (∥ c)", "relative_intensity": 28, "raman_active": true, "kinetic_energy": "O 53%, B 47%", "motion": "stretches B–O"}, {"frequency_cm-1": 1189, "symmetry": "B1 (∥ a)", "relative_intensity": 75, "raman_active": true, "kinetic_energy": "B 62%, O 38%", "motion": "stretches B–O"}, {"frequency_cm-1": 1332, "symmetry": "B2 (∥ b)", "relative_intensity": 0, "raman_active": true, "kinetic_energy": "B 66%, O 34%", "motion": "stretches B–O"}]}, "structure": {"cell": {"a": 10.858, "b": 4.46, "c": 4.249}, "sites": [["Pb", "2a", 0, 0.1962, 0], ["B", "4b", 0.1221, 0.6741, 0.4926], ["B", "4b", 0.2485, 0.8233, 0.9653], ["O", "2a", 0, 0.7641, 0.3852], ["O", "4b", 0.1367, 0.7304, 0.8245], ["O", "4b", 0.1446, 0.3609, 0.419], ["O", "4b", 0.2194, 0.872, 0.3197]], "relaxed_in": "r²SCAN", "starting_structure": "a measured one from the Crystallography Open Database"}, "ground_state": {"method": "r²SCAN", "program": "dft", "energy_above_hull_meV_per_atom": 0, "magnetic_order": "none"}, "notes_on_the_results": {"notes": ["The Born charges, as means over directions and each element's atoms, are 3.49 for Pb, 2.63 for B and −2.00 for O. A line's dipole needn't follow from the mean Born charges, since their principal values run from −2.71 to −1.27 for O."]}, "run_times": {"this_property": ["r²SCAN DFPT Γ-point phonons, permittivity and Born charges with their ground state (24 atoms, 60 k-points, further k-points of its own for the field's response): 50 s on 16 vCPUs (AMD EPYC)."]}}